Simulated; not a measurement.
{"formula": "Ba3Ti20O40", "space_group": "C2/m", "property": "orbital make-up of the electronic states", "method": {"name": "r²SCAN+U (U = 1.4 eV on Ti), with Löwdin's projections of the states", "program": "our DFT code", "known_error": "In our tests on eleven compounds of Cr to Ni, VASP's U, which acts on other orbitals than our DFT code's, gave the d states 1 to 9 points more of the valence edge, in one made the lowest empty state another band's, and moved the d states' centre up by up to 0.4 eV and the anion's p down by up to 0.6 in the five where those were compared, while another choice of orbitals often changes a share by 10 to 60% of itself."}, "notes": ["Our DFT code projects the states on free atoms' orbitals, made orthogonal by Löwdin's method, and our own script averages over energy, so counts and shares are approximate.", "A shell's centre is the mean energy of the middle 80% of its filled states, over all its element's atoms, and its marks are the means around their 10% and 90% points. Its count includes its share of the bonds, so a formally empty shell has one too.", "What a shell has below the lowest energy that is counted, as in the 2s bands of N, O and F, is left out, so its count can be short.", "Energies are from the valence-band top, and states are counted down to −12 eV, or −17 for Ba 5p. A shell may have gaps between its marks, so its centre is a mean and needn't be a level. Weight in a distant band can pull a mark far out, and the centre too.", "The U lowers the filled states of the shell that it acts on and raises the empty ones, so these figures depend on its size.", "The shares of the highest filled and the lowest empty state are means over any states that are degenerate with them. Those within 0.3 eV can differ, since a flatter band nearby can outweigh that state.", "The rest of the states lies in shells that aren't named, such as most elements' outer s, or in no orbital, as between the atoms. Most metals' empty p shells aren't projected on, so their neighbours' counts and shares take in part of that weight.", "The empty d shell of Ba is projected on for the shares, and not for the counts.", "The d shell of Ba is wide enough to take in part of the neighbours' states, so its weight in the filled states can be too high.", "These states are calculated without spin–orbit coupling, which would split Ba 5p.", "The remaining notes are on the crystal's structure and ground state.", "r²SCAN+U can choose the wrong magnetic order, or give one to a crystal that really has none.", "A U can give moments to a compound with one d electron that really has none, as it does the metal SrVO₃, and VO₂, whose ions really pair."], "caution": "The crystal's structure or ground state is in some doubt; see the notes after the results.", "structure": {"cell": {"a": 14.188, "b": 14.857, "c": 9.963, "beta": 133.18}, "sites": [["Ba", "2a", 0, 0, 0], ["Ba", "4g", 0, 0.3632, 0], ["Ti", "4i", 0.1529, 0, 0.4926], ["Ti", "4i", 0.3449, 0, 0.1854], ["Ti", "8j", 0.139, 0.2027, 0.4613], ["Ti", "8j", 0.1444, 0.4036, 0.4761], ["Ti", "8j", 0.1618, 0.0963, 0.816], ["Ti", "8j", 0.1732, 0.3014, 0.8198], ["O", "4i", 0.0332, 0, 0.7202], ["O", "4i", 0.3004, 0, 0.9467], ["O", "4i", 0.347, 0, 0.3825], ["O", "4i", 0.3434, 0, 0.6556], ["O", "8j", 0.0383, 0.3921, 0.7251], ["O", "8j", 0.0412, 0.2012, 0.7169], ["O", "8j", 0.1533, 0.2981, 0.6112], ["O", "8j", 0.1539, 0.1007, 0.6132], ["O", "8j", 0.1607, 0.2975, 0.3559], ["O", "8j", 0.1625, 0.098, 0.363], ["O", "8j", 0.2078, 0.2995, 0.057], ["O", "8j", 0.204, 0.101, 0.0527]], "relaxed_in": "r²SCAN+U (U = 1.4 eV on Ti)", "starting_structure": "a calculated one from the Materials Project"}, "values": {"filled_shells": {"Ba 5p": {"electrons_per_atom": 5.9, "centre_eV": -13.5, "lower_mark_eV": -13.7, "upper_mark_eV": -13.4}, "Ti 3d": {"electrons_per_atom": 1.9, "centre_eV": -5.33, "lower_mark_eV": -6.9, "upper_mark_eV": -1.1}, "O 2p": {"electrons_per_atom": 5.0, "centre_eV": -5.0, "lower_mark_eV": -6.7, "upper_mark_eV": -3.4}}, "shares_within_0.3_eV_of_the_valence_band_top_percent": {"Ti 3d": 84, "O 2p": 13, "the rest": 2}, "shares_within_0.3_eV_of_the_conduction_band_bottom_percent": {"Ti 3d": 88, "O 2p": 9, "Ba 5d": 1, "the rest": 2}, "shares_of_the_highest_filled_state_percent": {"Ti 3d": 84, "O 2p": 13, "the rest": 3}, "shares_of_the_lowest_empty_state_percent": {"Ti 3d": 91, "O 2p": 8, "the rest": 1}, "other_spins_edge_below_the_valence_band_top_eV": 0.07, "other_spins_edge_above_the_conduction_band_bottom_eV": 0.02, "top_and_bottom_have_opposite_spins": false}, "ground_state": {"method": "r²SCAN+U", "program": "our DFT code", "energy_above_hull_meV_per_atom": 0, "magnetic_order": "ferrimagnetic", "kind_of_order_is_decided_in_this_method": false}, "notes_on_the_results": {"notes": ["The highest energy at which Ba 5p holds most of the states is −13.37 eV, and the next band begins 5.80 eV above that.", "The remaining notes are on the crystal's structure and ground state.", "The magnetic order is undecided, since the lowest states are too close to rank with confidence.", "The electrons with a U may settle in several states, and this is the lowest that a search found in this cell."]}, "run_times": {"this_property": ["Our DFT code, r²SCAN+U single point with density of states, 2 runs (63 atoms, 4×4×4 k-mesh, 392-point k-mesh for the density of states, spin-polarised): 17 min each on 16 vCPUs (AMD EPYC).", "Of these, the runs added for the analysis of the shells (methods run: r²SCAN+U) used 4.4 vCPU-hours.", "Of these, the runs added for the analysis of the band edges (methods run: r²SCAN+U) used 4.5 vCPU-hours.", "A calculation may also rest on runs that weren't added for it."]}}